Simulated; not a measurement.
{"formula": "Ba12Pd6In", "space_group": "Im-3", "property": "relaxed structure and formation energy", "method": {"name": "r²SCAN", "program": "dft", "known_error": "On alloys and other crystals with few anions or none in our tests, it missed measured formation enthalpies by 0.05 eV per atom and volumes by 1.5% on average. Its competing phases and elements may have used any of our builds. Put on one zero, their energies agreed within 0.13 meV per atom in nine of ten, but about one magnetic run in fifty ended in another state."}, "notes": ["A learned potential took the relaxation's first steps, and DFT finished it. No distortion of lower symmetry was looked for, except any that an order of spins or orbitals brings, so the crystal may be unstable against one.", "The hull is built from a list of measured and predicted phases of these elements, in the same method. Most of those were relaxed by a learned potential and then loosely by DFT, which in a few left the potential's cell as it was.", "In our tests the cohesive energies of 22 transition metals missed by 0.4 eV per atom on average, and a compound carries its elements' errors in proportion.", "The states at the Fermi level are averaged over about 0.1 eV.", "The formation energy is relative to bcc Ba, fcc Pd (ferromagnetic in r²SCAN, unlike the real metal; the moments lower that metal by about 10 meV per Pd atom) and tetragonal In.", "Our list of phases has no other structure of this formula, so none was compared.", "r²SCAN can give a metal moments that are too large, or that the real one lacks, and can choose the wrong order."], "values": {"formation_energy_eV_per_atom": -0.453, "energy_above_hull_meV_per_atom": 31, "cohesive_energy_eV_per_atom": 3.16, "band_gap_eV": 0.0, "states_at_fermi_level_per_eV_per_atom": 0.66, "unenhanced_sommerfeld_coefficient_mJ_per_K2_per_mol_of_atoms": 1.57, "density_g_per_cm3": 5.27, "volume_Å3_per_atom": 39.85, "magnetic_order": "ferromagnetic", "kind_of_order_is_decided_in_this_method": true, "net_moment_μB_per_formula_unit": 3.08, "dimensions_of_bonding": 3, "is_polar": false, "nearest_neighbours_Å": {"Pd–Pd": 2.74, "Ba–Pd": 3.16, "Ba–In": 4.14}, "neighbours": {"Ba": "3 Pd (1 at 3.16 and 2 at 3.29 Å), 1 Ba at 4.14 Å and 1 In at 4.14 Å", "Pd": "1 Pd at 2.74 Å and 6 Ba (2 at 3.16 and 4 at 3.29 Å)", "In": "12 Ba at 4.14 Å [icosahedron]"}, "lowest_mixture_of_other_formulas": [{"formula": "Ba2Pd", "space_group": "R3m", "share_of_atoms": 0.474, "formation_energy_eV_per_atom": -0.452, "structure_is_from": "OQMD"}, {"formula": "Ba5Pd2In", "space_group": "I4/mcm", "share_of_atoms": 0.421, "formation_energy_eV_per_atom": -0.494, "structure_is_from": "Alexandria"}, {"formula": "BaPd", "space_group": "P6_3/mmc", "share_of_atoms": 0.105, "formation_energy_eV_per_atom": -0.589, "structure_is_from": "the Materials Project"}], "energy_above_that_mixture_meV_per_atom": 31}, "structure": {"cell": {"a": 11.483}, "sites": [["Ba", "24g", 0, 0.1801, 0.3119], ["Pd", "12e", 0.1194, 0, 0.5], ["In", "2a", 0, 0, 0]], "relaxed_in": "r²SCAN", "before_relaxation": {"source": "a calculated one from the Alexandria database", "space_group": "Im-3", "cell": {"a": 11.569}, "sites": [["Ba", "24g", 0, 0.1804, 0.3106], ["Pd", "12e", 0.1196, 0, 0.5], ["In", "2a", 0, 0, 0]]}}, "run_times": {"relaxation_and_ground_state": ["The learned potential PET-MAD, first guess at the structure, which DFT may not use (19 atoms): 13 s on 4 vCPUs (AMD EPYC).", "r²SCAN single point, 2 runs (19 atoms): 21 s (4×4×4 k-mesh, light settings) and 44 s (3×3×3 k-mesh, spin-polarised) on 4 vCPUs (Intel Xeon).", "r²SCAN single point, 3 runs (spin-polarised, light settings): from 18 s (19 atoms, 4×4×4 k-mesh) to 4.2 min (38 atoms, 32 k-points) on 16 vCPUs (Intel Xeon), summing to 5.5 min.", "r²SCAN relaxation, 4 runs (19 atoms): from 16 s (5×5×5 k-mesh, 2 steps) to 1.7 min (5×5×5 k-mesh, spin-polarised, 2 steps) on 16 vCPUs, summing to 2.7 min.", "r²SCAN single point with band energies (19 atoms, 5×5×5 k-mesh, bands at 23 k-points, spin-polarised): 48 s on 16 vCPUs (Intel Xeon).", "Together these used 2.5 vCPU-hours."]}}